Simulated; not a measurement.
{"formula": "Mg2Sn", "space_group": "Fm-3m", "property": "the elastic constants, and the bulk, shear and Young's moduli", "method": {"name": "small strains, starting from the crystal as relaxed in r²SCAN", "program": "VASP 6.6.1", "run_in": "r²SCAN", "as_run": ["VASP strained the relaxed crystal, in r²SCAN."], "in_general": "The cell is strained slightly along each independent direction, its atoms are relaxed, and the elastic constants are read from the stresses, in the ground state's own method and magnetic order. The moduli are Hill's means for a dense polycrystal at 0 K. They say how a perfect crystal gives at first, and nothing of when it yields or breaks. Our DFT code, VASP or ABINIT gives the forces and stresses, and our own scripts fit the constants to them. Outside our DFT code they also relax the atoms, and they correct VASP's stress for its cutoff."}, "notes": ["VASP strained the relaxed crystal, in r²SCAN."], "values": {"bulk_modulus_in_GPa": 47, "shear_modulus_in_GPa": 37, "Young's_modulus_in_GPa": 87}, "structure": {"cell": {"a": 6.75}, "sites": [["Mg", "8c", 0.25, 0.25, 0.25], ["Sn", "4a", 0, 0, 0]], "relaxed_in": "r²SCAN", "starting_structure": "a measured one from the Crystallography Open Database"}, "notes_on_the_results": {"notes": ["Elastic constants in GPa (atoms relaxed under strains of about 1%): C₁₁ = 89.4, C₁₂ = 25.7, C₄₄ = 40.3.", "A polycrystal, by Hill's mean: bulk modulus 47.0 GPa, shear modulus 36.7 GPa, Young's modulus 87.3 GPa, Poisson's ratio 0.19."]}, "run_times": {"this_calculation": ["The learned potential PET-OMat, finite-difference Hessian to precondition DFT's relaxation, 2 runs (3 atoms): 7 s each on 4 vCPUs (AMD EPYC).", "VASP, r²SCAN relaxation in a fixed cell for the elastic constants, 2 runs (3 atoms, 16×16×16 k-mesh): 4.9 min (2 steps) and 7.1 min (3 steps) on 16 vCPUs.", "Together these used 3.2 vCPU-hours."]}}